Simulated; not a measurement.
{"title": "SiH₃CH₃(g) → SiH₃* + CH₃*, at the two atoms of one dimer (bare Si and bare Si) on otherwise Cl-covered Si(001)-2×1", "sort": "dissociative adsorption", "process": "epitaxy on Si from the vapour, or its doping, pretreatment or contamination", "equation": "SiH₃CH₃(g) → SiH₃* + CH₃*", "surface": "Cl-covered Si(001)-2×1: rows of dimers, eight to a cell. Each dangling bond bears Cl, except at the reacting site. The site is the two atoms of one dimer (Si and Si), which are bare. What it costs to uncover a site isn't counted. In the equation, * marks a group on the surface.", "molecules": ["methylsilane"], "series": [{"series": "dissociative adsorption, as the cover of the other sites changes (reaction: SiH₃CH₃(g) → SiH₃* + CH₃*; crystal: Si; face: (001)-2×1; at the two atoms of one dimer (bare Si and bare Si))", "what_changes": "the cover of the other sites", "here": "Cl"}, {"series": "dissociative adsorption, as the reaction changes (crystal: Si; face: (001)-2×1; cover of the other sites: Cl; at the two atoms of one dimer (bare Si and bare Si))", "what_changes": "the reaction", "here": "SiH₃CH₃(g) → SiH₃* + CH₃*"}, {"series": "dissociative adsorption, as the crystal changes (reaction: SiH₃CH₃(g) → SiH₃* + CH₃*; face: (001)-2×1; cover of the other sites: Cl; site: the two atoms of one dimer)", "what_changes": "the crystal", "here": "Si, at the two atoms of one dimer (bare Si and bare Si)"}], "method": {"slab": "The slab has 7 atomic layers, and was built at the bulk's r²SCAN+rVV10 lattice constants. Its lowest two layers are held, as is the underside's ending of H. The top's reconstruction and cover were chosen, and weren't tested against others. For this record DFT relaxed all but the 64 held atoms of the slab's 158 (Si₁₁₂H₃₂Cl₁₄), in a periodic cell of 15.37 by 15.37 Å at 90° (2.36 nm²) that is 27.5 Å high. Any DFT that went into making the slab beforehand, as for its lattice constants, was done in our DFT code, another plane-wave PAW code.", "dft": "Plane-wave PAW DFT in VASP 6.6.1, with a cutoff of 500 eV, the single k-point (0.25, 0.25), Gaussian smearing of 0.02 eV and a dipole correction. Each gas is one molecule in a box, at the same cutoff. The PAW datasets are VASP's C_GW_new, Cl_h, H_GW and Si, whose projectors are applied in real space on slabs. Structures were converged on r²SCAN+rVV10's own forces, to 0.03 eV/Å unless a doubt says otherwise, by our optimiser, in which a learned potential only chooses the next point. Each energy is then a single point from a fresh start, with its total moment held at a whole number. Where a closed shell on a slab had orbitals that polarise easily, or a narrow gap, a start with opposed moments was tried too, and a triplet if that won, if the gap was narrow or, in r²SCAN+rVV10, if one atom had filled and empty levels close together. A molecule with a small gap was tried at other total moments. Other methods began from r²SCAN+rVV10's moments, and on a slab kept an open shell's total. The lowest state is given, and that search can miss a lower one. The values in HSE06-D3(BJ), rev-vdW-DF2 and RPBE are such single points on r²SCAN+rVV10's structures, and not those methods' own minima or saddles. RPBE has no dispersion term, so can put a state that dispersion binds, as it does a large adsorbed molecule, far too high. Short launches in RPBE start each run, seed its spins, and print the charges of r²SCAN+rVV10's orbitals, which they then hold still. Their energies and forces, of which VASP can warn, aren't used.", "search": "Paths were searched with the potential PET-MAD (PET-MAD-S 1.6, learned from r²SCAN without spin), with D3(BJ) added. From 2 choices of reacting atoms it relaxed 102 poses with the bonds half made, tried to climb from 9 of them to saddles, and drove the bonds from 10 other starts, and found 6 paths, repeats included. One of the lowest paths was then tried in DFT. Each saddle has a negative curvature in DFT, and was followed down on both sides. A lower path, or another reaction altogether, may exist. Any barrier between the gas and the path's start wasn't searched for in DFT.", "clusters": "A value “on a cluster” is the slab's in HSE06-D3(BJ), plus the named method's less HSE06-D3(BJ)'s on CH18Si10, which is cut from each structure around the reacting atoms, with H on its 12 cut bonds. A gas is its own cluster. Those runs are PySCF's, all-electron and scalar-relativistic (X2C), with density fitting and no counterpoise correction. The functionals are in x2c-TZVPPall with added diffuse functions, and the VV10 and rVV10 terms are evaluated on densities that were converged without them. Whatever the cluster leaves out, such as most of a molecule's binding by dispersion, stays the hybrid's. As a test of the cut, the change from r²SCAN+rVV10 to HSE06-D3(BJ) in the barrier differs by 0.01 eV between cluster and slab, or 1% of that value. In six other cases, ωB97M-V's values on a cluster lay a mean 0.07 eV (6%) from its values on the whole slab in our DFT code, mostly binding more, and 0.19 eV (25%) for one adsorption.", "zero_point_terms": "They are harmonic, from the vibrations of 14 atoms at and around the reacting bonds, with all the others held. Each is for r²SCAN+rVV10's own states, and needn't suit a method whose value is between others. DFT's are from central differences of 0.03 Å, which soften the turning of an X–H, so that a free H₂'s or HF's reads up to about 200i cm⁻¹. "}, "known_errors": ["This sort of step missed our check against measurements. Against 3 measured activation energies of hydrides' and HCl's sticking on Si(001) and Ge(001), with zero-point terms added and the lowest of our mechanisms for each, r²SCAN+rVV10 was off by 0.33 eV on average (98% of their mean size), and too low in each. On the same structures the error was 0.26 eV (77%) in HSE06-D3(BJ), 0.21 eV (62%) in rev-vdW-DF2, 0.19 eV (57%) in RPBE. An apparent activation energy of sticking is only a rough measure of the saddle's energy from the gas. These checks, and any counts of repeated searches, are from calculations in our DFT code, another code. On our DFT code's structures for 81 cases, VASP's barriers and energies differed from that code's by a mean 0.016 eV in r²SCAN+rVV10 (1.4% of their mean size), by 0.009 eV or less in HSE06-D3(BJ) and RPBE (under 1%), and by 0.031 eV in rev-vdW-DF2 (3%). In the 38 quickest of 64 cases that were repeated whole, r²SCAN+rVV10's values differed by a median 0.013 eV (1%). But three of those searches ended with another path or site, and had values up to fourfold, or 1.5 eV, apart.", "In 94 random steps of this kind, a second search with two to four times the tries found a path more than 0.1 eV lower, or one with no barrier, in 6, where barriers averaged 1.0 eV. Six slower ones hadn't ended, and neither search can find a mechanism that wasn't among its routes.", "In our DFT code, a finer k-mesh moved barriers and reaction energies by under 0.01 eV on average (under 1%), and by 0.17 eV at most.", "Energies are electronic ones, extrapolated to no smearing, with no zero-point, thermal or entropy terms and no spin–orbit coupling. They hold for this slab and coverage, and the slab's size wasn't varied for this case."], "doubts": ["Some of these results are doubtful; see the notes after them."], "reacting_bonds": {"site_and_mechanism": "SiH₃ goes to a surface Si atom and CH₃ to the other", "bonds_to_form": ["Si159–Si11", "C160–Si12"], "bonds_to_break": ["Si159–C160"]}, "outcome": "One saddle was found on the path.", "values": [{"quantity": "barrier", "definition": "The energy of the saddle less that of the adsorbed complex. The path itself starts 0.45 eV above the latter, and no barrier between those two was calculated.", "eV": {"r²SCAN+rVV10": 1.24, "HSE06-D3(BJ)": 1.22, "rev-vdW-DF2": 1.23, "RPBE": 1.42, "ωB97M-V on a cluster": 1.31}, "agreement": "The slab's 3 methods with dispersion span 0.02 eV, or 2% of r²SCAN+rVV10's value.", "zero_point_term_to_add_eV": {"r²SCAN+rVV10": -0.02}}, {"quantity": "saddle's energy from the gas", "definition": "The energy of the saddle less that of the reactants apart. It's negative where the saddle lies below the gas's level.", "eV": {"r²SCAN+rVV10": 0.51, "HSE06-D3(BJ)": 0.37, "rev-vdW-DF2": 0.51, "RPBE": 1.39, "ωB97M-V on a cluster": 0.51}, "agreement": "The slab's 3 methods with dispersion agree on the sign, and span 0.14 eV, or 27% of r²SCAN+rVV10's value. RPBE, without dispersion, has the same sign as r²SCAN+rVV10.", "zero_point_term_to_add_eV": {"r²SCAN+rVV10": 0.0}}, {"quantity": "reverse barrier", "definition": "The energy of the saddle less that of the path's end.", "eV": {"r²SCAN+rVV10": 3.05, "HSE06-D3(BJ)": 3.03, "rev-vdW-DF2": 2.87, "RPBE": 2.96, "ωB97M-V on a cluster": 3.1}, "agreement": "The slab's 3 methods with dispersion span 0.18 eV, or 6% of r²SCAN+rVV10's value.", "zero_point_term_to_add_eV": {"r²SCAN+rVV10": -0.04}}, {"quantity": "adsorption energy", "definition": "The energy of the adsorbed complex less that of the reactants apart. It's negative where the gas binds, before it reacts. Only places near the reacting sites were searched.", "eV": {"r²SCAN+rVV10": -0.73, "HSE06-D3(BJ)": -0.85, "rev-vdW-DF2": -0.73, "RPBE": -0.03, "ωB97M-V on a cluster": -0.79}, "agreement": "The slab's 3 methods with dispersion agree on the sign, and span 0.12 eV, or 16% of r²SCAN+rVV10's value.", "zero_point_term_to_add_eV": {"r²SCAN+rVV10": 0.02}}, {"quantity": "reaction energy", "definition": "The energy of the path's end less that of the reactants apart. It's negative where the step releases energy. The product is the minimum in which this path ends, and may not be the lowest.", "eV": {"r²SCAN+rVV10": -2.54, "HSE06-D3(BJ)": -2.66, "rev-vdW-DF2": -2.37, "RPBE": -1.57, "ωB97M-V on a cluster": -2.59}, "agreement": "The slab's 3 methods with dispersion agree on the sign, and span 0.29 eV, or 11% of r²SCAN+rVV10's value. RPBE, without dispersion, has the same sign as r²SCAN+rVV10.", "zero_point_term_to_add_eV": {"r²SCAN+rVV10": 0.04}}], "rate_constants": {"about": "log₁₀ of rates in s⁻¹ over one saddle at one site, by harmonic transition-state theory. Each takes its method's energies, and r²SCAN+rVV10's quantum vibrations of the atoms that the zero-point terms cover, with those under 50 cm⁻¹ raised to that. The spread is that of the methods with dispersion. It isn't the whole error, since tunnelling, other paths, anharmonic motion and the other atoms' entropy are left out. None is given where a barrier is too low for the theory, or from a molecule that the method binds by under 3kT. They haven't been checked against measurements, and aren't rates of growth or etching.", "tables": [{"of": "From the gas over the saddle. It's for a free site and an ideal gas at 1 Torr, and holds while adsorbed molecules mostly desorb again. None is given where they would mostly fill the site.", "rates": [{"celsius": 400, "log10_per_second": {"r²SCAN+rVV10": -2.8, "HSE06-D3(BJ)": -1.7, "rev-vdW-DF2": -2.7, "RPBE": -9.3, "ωB97M-V on a cluster": -2.8}, "spread_in_decades": 1.1}, {"celsius": 600, "log10_per_second": {"r²SCAN+rVV10": -1.7, "HSE06-D3(BJ)": -0.9, "rev-vdW-DF2": -1.7, "RPBE": -6.8, "ωB97M-V on a cluster": -1.7}, "spread_in_decades": 0.8}, {"celsius": 800, "log10_per_second": {"r²SCAN+rVV10": -1.0, "HSE06-D3(BJ)": -0.4, "rev-vdW-DF2": -1.0, "RPBE": -5.2, "ωB97M-V on a cluster": -1.0}, "spread_in_decades": 0.6}, {"celsius": 1000, "log10_per_second": {"r²SCAN+rVV10": -0.5, "HSE06-D3(BJ)": 0.0, "rev-vdW-DF2": -0.5, "RPBE": -4.0, "ωB97M-V on a cluster": -0.5}, "spread_in_decades": 0.5}]}, {"of": "From the adsorbed complex over the saddle. The molecule can desorb instead, so this doesn't rank gases by how readily they react.", "rates": [{"celsius": 400, "log10_per_second": {"r²SCAN+rVV10": 2.7, "HSE06-D3(BJ)": 2.9, "rev-vdW-DF2": 2.8, "RPBE": null, "ωB97M-V on a cluster": 2.3}, "spread_in_decades": 0.6}, {"celsius": 600, "log10_per_second": {"r²SCAN+rVV10": 4.8, "HSE06-D3(BJ)": 4.9, "rev-vdW-DF2": 4.9, "RPBE": null, "ωB97M-V on a cluster": 4.5}, "spread_in_decades": 0.4}, {"celsius": 800, "log10_per_second": {"r²SCAN+rVV10": 6.1, "HSE06-D3(BJ)": 6.2, "rev-vdW-DF2": 6.2, "RPBE": null, "ωB97M-V on a cluster": 5.9}, "spread_in_decades": 0.3}, {"celsius": 1000, "log10_per_second": {"r²SCAN+rVV10": 7.1, "HSE06-D3(BJ)": 7.1, "rev-vdW-DF2": 7.1, "RPBE": null, "ωB97M-V on a cluster": 6.8}, "spread_in_decades": 0.3}]}, {"of": "Backwards from the path's end over the saddle.", "rates": [{"celsius": 400, "log10_per_second": {"r²SCAN+rVV10": -10.4, "HSE06-D3(BJ)": -10.2, "rev-vdW-DF2": -9.0, "RPBE": -9.7, "ωB97M-V on a cluster": -10.7}, "spread_in_decades": 1.7}, {"celsius": 600, "log10_per_second": {"r²SCAN+rVV10": -5.2, "HSE06-D3(BJ)": -5.1, "rev-vdW-DF2": -4.2, "RPBE": -4.7, "ωB97M-V on a cluster": -5.5}, "spread_in_decades": 1.3}, {"celsius": 800, "log10_per_second": {"r²SCAN+rVV10": -1.9, "HSE06-D3(BJ)": -1.9, "rev-vdW-DF2": -1.1, "RPBE": -1.5, "ωB97M-V on a cluster": -2.2}, "spread_in_decades": 1.1}, {"celsius": 1000, "log10_per_second": {"r²SCAN+rVV10": 0.3, "HSE06-D3(BJ)": 0.4, "rev-vdW-DF2": 1.0, "RPBE": 0.6, "ωB97M-V on a cluster": 0.1}, "spread_in_decades": 0.9}]}]}, "notes": ["HSE06-D3(BJ)'s exact exchange is on VASP's coarser grid (PRECFOCK = Fast). "], "states": {"about": "All of these are r²SCAN+rVV10's, unless a key names another method. An atom's number is its place in the cell, and a bonded neighbour is any atom within about 1.3 times the sum of the covalent radii, which at a saddle can be a mere contact. Energies count from the surface before the step, with any arriving gas far away. An imaginary wavenumber is from DFT's curvature along a direction that the optimiser's model gave, so its size is roughly a lower limit. Stiff vibrations are the harmonic ones above 1300 cm⁻¹, of the atoms around the reacting bonds alone. A slab's gap and edges are those of the whole thin slab at its k-points, surface states and underside included, so they aren't the material's own. Those points omit Γ, so they can overstate even the slab's gap, and serve only to compare states. Where a molecule has no bound empty level, its LUMO is a state of its box. The dipole is the whole cell's, and is positive where its positive end is on top. Bader's charges are left out where their basins were doubtful, and on a slab with covalent bonds between like atoms, where their signs can mislead. Hirshfeld's are on another scale, and are usually several times smaller. ", "in_order": [{"state": "the surface before the step", "is": "a minimum", "bonded_neighbours_Å": {"Si11": "Si12 2.30, Si27 2.38, Si23 2.38", "Si12": "Si11 2.30, Si28 2.33, Si24 2.33"}, "hirshfeld_charges_e": {"Si11": -0.05, "Si12": 0.1}, "gap_eV": {"r²SCAN+rVV10": 1.16, "HSE06-D3(BJ)": 1.56}, "band_edges_from_the_vacuum_eV": {"r²SCAN+rVV10": {"highest_filled": -6.06, "lowest_empty": -4.9}, "HSE06-D3(BJ)": {"highest_filled": -6.31, "lowest_empty": -4.75}}, "dipole_e_Å": -1.1}, {"state": "the arriving gas", "is": "a molecule of SiCH₆", "lengths_Å": {"Si159–C160": 1.87}, "stiff_vibrations_per_cm": [1450, 1452, 2215, 2216, 2217, 3029, 3113, 3115], "bonded_neighbours_Å": {"Si159": "H166 1.48, H165 1.48, H164 1.48, C160 1.87", "C160": "H162 1.09, H161 1.09, H163 1.09, Si159 1.87"}, "hirshfeld_charges_e": {"Si159": 0.32, "C160": -0.2}, "homo_lumo_gap_eV": {"r²SCAN+rVV10": 8.02, "HSE06-D3(BJ)": 8.32}}, {"state": "the adsorbed complex", "is": "a minimum off the path, the lowest that was found with the gas whole, which may lie at another site", "energy_eV": -0.73, "lengths_Å": {"Si159–C160": 1.84, "H164–Si12": 1.73, "Si159–Si12": 3.0}, "stiff_vibrations_per_cm": [1422, 1430, 1751, 2235, 2289, 3022, 3103, 3139], "bonded_neighbours_Å": {"Si12": "H164 1.73, Si24 2.36, Si28 2.36, Si11 2.39", "Si159": "H165 1.47, H166 1.48, H164 1.59, C160 1.84", "C160": "H163 1.09, H162 1.09, H161 1.10, Si159 1.84", "H164": "Si159 1.59, Si12 1.73"}, "hirshfeld_charges_e": {"Si12": 0.1, "Si159": 0.37, "C160": -0.2, "H164": -0.06}, "gap_eV": {"r²SCAN+rVV10": 1.46, "HSE06-D3(BJ)": 1.86}, "dipole_e_Å": -0.57, "other_bonds_since_the_reactants": "Si12–H164 formed"}, {"state": "the path's start", "is": "a minimum", "energy_eV": -0.29, "lengths_Å": {"Si159–Si11": 4.02, "C160–Si12": 3.45, "Si159–C160": 1.87}}, {"state": "the saddle", "is": "a saddle", "energy_eV": 0.51, "lengths_Å": {"Si159–Si11": 2.81, "C160–Si12": 2.09, "Si159–C160": 2.08}, "angles_deg": {"C160–Si159–Si11": 100, "Si159–C160–Si12": 83}, "imaginary_wavenumber_per_cm": 265, "stiff_vibrations_per_cm": [1373, 1420, 2112, 2166, 2233, 2799, 3043, 3139], "bonded_neighbours_Å": {"Si11": "Si27 2.37, Si23 2.37, Si12 2.44, Si159 2.81", "Si12": "C160 2.09, Si28 2.36, Si24 2.36, Si11 2.44", "Si159": "H166 1.48, H164 1.48, H165 1.50, C160 2.08, Si11 2.81", "C160": "H162 1.09, H161 1.09, H163 1.12, Si159 2.08, Si12 2.09"}, "hirshfeld_charges_e": {"Si11": -0.06, "Si12": 0.12, "Si159": 0.31, "C160": -0.17}, "gap_eV": {"r²SCAN+rVV10": 1.35, "HSE06-D3(BJ)": 1.73}, "dipole_e_Å": -0.72}, {"state": "the path's end", "is": "a minimum", "energy_eV": -2.54, "lengths_Å": {"Si159–Si11": 2.35, "C160–Si12": 1.88, "Si159–C160": 3.81}, "stiff_vibrations_per_cm": [1427, 1435, 2215, 2239, 2256, 3022, 3111, 3121], "bonded_neighbours_Å": {"Si11": "Si159 2.35, Si27 2.36, Si23 2.37, Si12 2.42", "Si12": "C160 1.88, Si24 2.36, Si28 2.36, Si11 2.42", "Si159": "H165 1.48, H164 1.48, H166 1.48, Si11 2.35", "C160": "H162 1.09, H161 1.09, H163 1.09, Si12 1.88"}, "hirshfeld_charges_e": {"Si11": 0.01, "Si12": 0.13, "Si159": 0.19, "C160": -0.21}, "gap_eV": {"r²SCAN+rVV10": 1.84, "HSE06-D3(BJ)": 2.29}, "dipole_e_Å": -0.91}]}, "structures": {"about": "Positions in Å of the reacting groups and the atoms that hold them, with the vacuum along +z. The slab is periodic in its plane, so two bonded atoms may be printed a cell apart. The minima and saddles are r²SCAN+rVV10's.", "the path's start": "Si11 8.23 7.68 15.22; Si12 10.44 7.68 14.54; Si23 7.80 5.83 13.79; Si24 11.43 5.73 13.75; Si27 7.80 9.55 13.80; Si28 11.43 9.64 13.76; Si159 10.26 8.05 18.68; C160 11.82 7.71 17.71; H161 11.61 7.22 16.75; H162 12.38 8.63 17.51; H163 12.48 7.02 18.25; H164 9.44 6.81 18.78; H165 10.62 8.51 20.04; H166 9.44 9.10 18.02", "the saddle": "Si11 8.24 7.70 15.20; Si12 10.65 7.69 14.89; Si23 7.81 5.84 13.80; Si24 11.40 5.77 13.74; Si27 7.80 9.55 13.78; Si28 11.41 9.61 13.75; Si159 9.81 7.45 17.52; C160 11.70 7.74 16.70; H161 12.47 7.06 16.32; H162 12.07 8.77 16.77; H163 11.75 7.37 17.76; H164 9.54 6.09 17.02; H165 10.06 7.20 18.98; H166 9.47 8.89 17.50", "the path's end": "Si11 8.41 7.70 15.05; Si12 10.82 7.68 15.04; Si23 7.78 5.79 13.80; Si24 11.42 5.79 13.77; Si27 7.80 9.59 13.77; Si28 11.42 9.58 13.77; Si159 7.74 7.92 17.29; C160 11.50 7.66 16.79; H161 12.59 7.55 16.78; H162 11.26 8.59 17.31; H163 11.08 6.82 17.35; H164 7.68 6.59 17.95; H165 6.43 8.60 17.38; H166 8.77 8.74 17.96"}, "notes_on_the_results": {"doubts": ["The path's start lies 0.45 eV above the adsorbed complex. No path up to it was converged, so a higher saddle may lie there. Or a much easier way may start from that complex."]}, "run_times": ["relaxations with the learned potential PET-MAD and D3(BJ) (158 atoms): 81 s on 8 vCPUs (AMD EPYC).", "search for the step's paths with the learned potential PET-MAD and D3(BJ) (166 atoms): 4,032 s on 16 vCPUs (AMD EPYC).", "single points of a molecule or a capped cluster in HSE06-D3(BJ), ωB97M-V, r²SCAN+rVV10, in a triple-zeta basis, in PySCF, 2 runs (8 to 21 atoms): 35 to 284 s each on 8 vCPUs (Intel Xeon).", "single points of a molecule or a capped cluster in HSE06-D3(BJ), ωB97M-V, r²SCAN+rVV10, in a triple-zeta basis, in PySCF, 3 runs (29 atoms): 268 to 527 s each on 16 vCPUs (AMD EPYC, Intel Xeon)."]}